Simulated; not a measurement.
{"material": "amorphous Hf₅₂Al₃₂Zr₁₆ oxide", "nominal_atomic_percent": {"Al": 11.27, "Hf": 18.31, "O": 64.79, "Zr": 5.63}, "how_its_cells_were_made": "The learned potential PET-MAD-S 1.6 cooled 6 melts of about 100 atoms (starting temperature 4000 to 4500 K) at 88 to 98 K/ps, with its pressure corrected to DFT's, to 45% of their starting temperature, and then to 300 K in a few ps. VASP, in r²SCAN+rVV10 without spin, then relaxed each glass's atoms and volume at 0 K. Springs kept the hot anions from pairing. So fast a quench leaves more disorder than a real glass has, and the composition may really crystallise or unmix.", "cell": "Number 2 of 6. One cell's values scatter about the glass's.", "atoms_in_the_cell": {"Al": 10, "Hf": 18, "O": 63, "Zr": 6}, "structure": {"method": "A learned potential's quench, last relaxed in r²SCAN+rVV10 by our DFT code.", "cubic_cell_side_angstrom": 10.621, "positions_angstrom": {"Al": [[8.48, 0.32, 7.74], [10.15, 6.77, 8.52], [5.19, 4.16, 1.01], [9.17, 3.67, 7.91], [4.89, 10.47, 1.4], [4.22, 7.07, 2.08], [7.68, 10.56, 10.6], [3.36, 9.66, 5.45], [9.69, 7.83, 0.83], [6.62, 7.3, 3.33]], "Hf": [[9.64, 5.71, 5.48], [0.32, 2.91, 2.61], [6.15, 2.39, 9.48], [5.35, 10.28, 7.66], [5.55, 7.96, 10.43], [2.18, 9.48, 1.81], [0.35, 9.75, 9.13], [10.02, 2.13, 10.31], [1.94, 4.39, 7.73], [3.39, 4.13, 3.38], [8.53, 5.02, 2.43], [0.99, 6.51, 2.95], [1.41, 0.79, 4.51], [8.46, 2.28, 5.25], [6.77, 2.18, 2.59], [1.03, 4.71, 0.14], [4.8, 2.71, 6.14], [6.32, 10.36, 4.65]], "O": [[4.54, 0.63, 5.97], [1.21, 2.59, 0.7], [4.5, 8.72, 8.68], [1.81, 8.95, 10.42], [2.41, 5.7, 4.32], [6.07, 9.84, 0.23], [6.98, 4.19, 1.43], [9.87, 9.89, 7.38], [5.03, 3.14, 2.68], [0.92, 0.46, 2.49], [4.12, 5.28, 1.84], [9.55, 1.54, 1.62], [6.98, 0.38, 8.83], [9.22, 0.34, 9.64], [6.05, 7.09, 1.61], [4.46, 4.44, 5.13], [4.23, 8.88, 1.6], [0.34, 6.43, 1.0], [3.83, 6.92, 10.56], [4.64, 2.62, 0.24], [8.52, 4.14, 6.21], [8.19, 3.14, 9.41], [8.27, 3.28, 3.44], [3.22, 6.05, 7.45], [1.92, 10.46, 6.18], [8.06, 0.69, 3.79], [3.29, 0.47, 0.92], [10.36, 2.07, 4.45], [1.33, 8.47, 7.91], [2.54, 7.55, 2.47], [7.86, 6.16, 3.93], [2.45, 8.07, 5.53], [9.04, 1.92, 7.2], [9.78, 7.21, 6.86], [7.08, 1.49, 0.66], [2.16, 2.56, 3.69], [4.95, 8.92, 5.9], [9.83, 4.0, 0.95], [2.61, 3.91, 9.64], [4.43, 1.07, 8.8], [5.61, 0.47, 2.84], [0.15, 3.5, 8.89], [10.26, 4.85, 3.58], [9.84, 8.07, 9.69], [1.08, 0.96, 9.45], [2.91, 10.15, 3.79], [6.41, 2.09, 4.87], [1.67, 4.58, 2.11], [10.62, 7.27, 4.53], [2.95, 2.94, 6.93], [7.21, 10.49, 6.49], [6.04, 2.94, 7.57], [8.49, 6.49, 1.02], [1.11, 6.06, 9.08], [0.45, 4.81, 6.48], [10.47, 10.02, 4.57], [5.83, 4.49, 9.91], [9.04, 5.4, 8.64], [7.18, 8.84, 3.8], [8.64, 9.44, 1.07], [6.91, 7.06, 9.4], [4.93, 7.01, 3.84], [0.13, 8.59, 2.14]], "Zr": [[7.62, 5.35, 10.08], [3.78, 6.58, 5.48], [0.42, 8.71, 6.0], [9.57, 10.35, 2.7], [2.89, 1.85, 10.07], [2.77, 7.51, 9.01]]}}, "density": {"method": "The volume that VASP's r²SCAN+rVV10 gave after the learned potential's quench.", "known_error": "It was 4% from the measured density (root mean square) in 45 oxide glasses and dense films.", "g_per_cm3": 6.98}, "thermal_conductivity": {"method": "Calculated by the harmonic theory of Allen and Feldman, in r²SCAN+rVV10 without spin, by our plane-wave PAW DFT code. That relaxed the cell's atoms again at its volume, to 0.003 eV/Å, and found its force constants by perturbation theory, at 500 eV and Γ. They were interpolated to 4×4×4 wavevectors, with the long-ranged forces of the Born charges. A mode's diffusivity sums its couplings to the others by the heat flux, and we gave that sum's delta function a Gaussian's standard deviation of 1.3 meV, which is four spacings of the lower half of the modes. The modes have Bose–Einstein statistics, and the structure is frozen at every temperature. Anharmonicity, the long free paths of sound waves, any electrons' heat and a film's interfaces are left out.", "known_error": "It usually reads low, and it failed its check on films. For about 55 bulk oxide glasses at room temperature, it gave a median 0.8 of the measured value, and 0.65 to 1.1 for eight in ten. About a quarter of those were measured as diffusivities, which we multiplied by our own heat capacities. For 19 oxide and nitride films the median was 0.8 too, but that range was 0.5 to 1.6, and it predicted the changes between one laboratory's films no better than assuming none. In–Zn and In–Ga–Zn oxides read 0.45 to 0.75, and no oxide of Hf or Zr could be checked. Other temperatures are nearly unchecked, and the cold values can be much lower still, as Si₃N₄'s was at 100 K.", "at_300_k_w_per_m_k": 0.825, "along_x_y_and_z_at_300_k_w_per_m_k": [0.803, 0.865, 0.808], "by_temperature_w_per_m_k": {"100 K": 0.37, "150 K": 0.533, "200 K": 0.661, "250 K": 0.756, "300 K": 0.825, "400 K": 0.914, "500 K": 0.965, "600 K": 0.996}}, "dielectric_response": {"method": "Perturbation theory in r²SCAN+rVV10 by our DFT code, on a shifted 2×2×2 mesh, with the ions' part from the harmonic modes at Γ. One soft mode can dominate that part in a cell.", "known_error": "These weren't themselves checked against measurements. In 356 oxide cells both constants were a median 2% above those of a method in VASP, whose static constant erred by about 25% against measured oxides. That one was 1.6 to 1.8 times too high for five of nine films with much La or Zr, and only 0.4 to 0.6 of the four highest measured constants, those of Nb₂O₅, SrTa₂O₆, LaLuO₃ and a bismuth borate.", "electronic_dielectric_constant": 3.91, "static_dielectric_constant": 16.1, "mean_born_charges_e": {"Al": 3.0, "Hf": 4.78, "O": -2.32, "Zr": 5.06}}, "run_times": ["r²SCAN+rVV10 relaxation, perturbation theory with a field and Allen–Feldman sums in our DFT code (97 atoms): 587 s on 16 vCPUs (AMD EPYC)."]}